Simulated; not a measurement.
{"formula": "Ni5GaAl2", "space_group": "Cmmm", "property": "orbital make-up of the electronic states", "method": {"name": "r²SCAN, with Löwdin's projections of the states", "program": "our DFT code", "known_error": "In our tests on 61 crystals, our DFT code and VASP agreed within 0.05 eV on a centre and 1 point on a share nine times in ten, but another choice of orbitals often changes a share by 10 to 60% of itself, and typically moves a centre by 0.1 eV, or by 0.3 for an early metal's d and 0.7 for a metal's p."}, "notes": ["Our DFT code projects the states on free atoms' orbitals, made orthogonal by Löwdin's method, and our own script averages over energy, so counts and shares are approximate.", "A shell's centre is the mean energy of the middle 80% of its filled states, over all its element's atoms, and its marks are the means around their 10% and 90% points. Its count includes its share of the bonds, so a formally empty shell has one too.", "Energies are from the Fermi level, and states are counted down to −12 eV, or −17 for Ga 4s, Ga 4p and Al 3p. A shell may have gaps between its marks, so its centre is a mean and needn't be a level. Weight in a distant band can pull a mark far out, and the centre too.", "Densities of states are of both spins, and are converged to about 5%, except beside narrow peaks and in dips. Those at the Fermi level are averaged over about 0.1 eV, so beside a steep edge they take in its tail.", "The rest of the states lies in shells that aren't named, such as most elements' outer s, or in no orbital, as between the atoms. Most metals' empty p shells aren't projected on, so their neighbours' counts and shares take in part of that weight."], "structure": {"cell": {"a": 6.645, "b": 7.404, "c": 3.698}, "sites": [["Ni", "2a", 0, 0, 0], ["Ni", "4e", 0.25, 0.25, 0], ["Ni", "4h", 0.2738, 0, 0.5], ["Ga", "2b", 0.5, 0, 0], ["Al", "4j", 0, 0.2203, 0.5]], "relaxed_in": "r²SCAN", "starting_structure": "a calculated one from the Open Quantum Materials Database"}, "values": {"filled_shells": {"Ni 3d": {"electrons_per_atom": 8.9, "centre_eV": -2.25, "lower_mark_eV": -4.0, "upper_mark_eV": -1.0}, "Ga 4s": {"electrons_per_atom": 1.1, "centre_eV": -7.94, "lower_mark_eV": -10.7, "upper_mark_eV": -3.7}, "Ga 4p": {"electrons_per_atom": 2.6, "centre_eV": -4.6, "lower_mark_eV": -8.3, "upper_mark_eV": -1.4}, "Al 3p": {"electrons_per_atom": 2.4, "centre_eV": -4.6, "lower_mark_eV": -8.5, "upper_mark_eV": -1.7}}, "states_at_the_fermi_level_per_eV_per_atom": 0.48, "mean_states_per_eV_per_atom_in_ranges_from_the_fermi_level": {"−1.5 to 0 eV": 1.07, "−0.3 to 0 eV": 0.32, "0 to 0.3 eV": 0.58, "0 to 1.5 eV": 0.39}, "shares_at_the_fermi_level_percent": {"Ni 3d": 72, "Al 3p": 16, "Ga 4p": 5, "Ga 4s": 1, "the rest": 7}, "states_at_the_fermi_level_per_eV_per_atom_of_its_element": {"Ni 3d": 0.56, "Ga 4s": 0.04, "Ga 4p": 0.18, "Al 3p": 0.3}}, "ground_state": {"method": "r²SCAN", "program": "our DFT code", "energy_above_hull_meV_per_atom": 0, "magnetic_order": "none"}, "notes_on_the_results": {"notes": ["Within 1.5 eV of the Fermi level the density of states, per eV and atom and averaged over about 0.1 eV, is highest (2.61) at −1.25 eV. It stays above half of that from −2.08 to −1.02 eV, which reaches beyond those 1.5 eV. Within 1.5 eV of the Fermi level it is lowest (0.23) at −0.30 eV."]}, "run_times": {"this_property": ["Our DFT code, r²SCAN single point with density of states (8 atoms, 490 k-points, 3,042-point k-mesh for the density of states): 22 s on 16 vCPUs (AMD EPYC)."]}}